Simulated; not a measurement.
{"property": "hyperfine couplings of a paramagnetic defect, as ESR and ENDOR would see them", "host": "monoclinic HfO₂", "formula": "HfO2", "defect": "La on a site of Hf next to a vacancy of O", "symbol": "La_Hf–v_O", "charge": 2, "spin_S": "1/2", "lies_on": "site 2 of O's 2 kinds (3 Hf at a mean 2.08 Å in the crystal)", "method": "Every coupling is calculated by DFT, and not measured, in the plane-wave PAW program VASP 6.6.1 (a patched build), with the tensors as in Szász, Hornos, Marsman and Gali (Phys. Rev. B 88, 075202). Each is under its method's name: the screened hybrid HSE06; DD-PBE0, an unscreened hybrid with a share of 1/ε∞ = 0.22 of exact exchange (with ε∞ from r²SCAN in our DFT code); the meta-GGA r²SCAN; or the GGA PBEsol. With less exact exchange a trapped carrier tends to spread further. The cell has 144 sites, on r²SCAN's lattice from our DFT code, with the Γ point alone, a cutoff of 400 eV and the PAW files Hf_sv, La_GW and O. The starting structure and the spin came from an earlier search over sites, shapes and spins, in r²SCAN and HSE06 in our DFT code. HSE06 relaxed it at that spin, aiming at forces under 0.05 eV/Å. Each method was then made self-consistent at that one structure and spin, from HSE06's orbitals. The contact term includes VASP's perturbative term for the core's polarisation at O, which VASP finds with a GGA's potential in every method. It leaves out the frozen core's polarisation at Hf and La. No quadrupole coupling is given for La and Hf, as the field gradient there depends too much on the PAW file or on spin–orbit coupling. The calculation is scalar-relativistic, with no spin–orbit coupling, and so has no g shift and no orbital term. It has no vibrations either. Nuclear spins, moments and abundances are from EasySpin's table, after Stone (IAEA INDC(NDS)-0658 and 0650).", "lab_check": "For nuclei other than transition-metal guests' own, the method passed its check against 73 measured couplings of 45 centres: HSE06's median error in a coupling's size was 7%, with 65 within 30%. DD-PBE0's was 7%, r²SCAN's 10% and PBEsol's 19%. HSE06's median error in 16 measured quadrupole couplings' sizes was 8%, and 58 of 71 centres had the point group of their source's model. Signs weren't checked, and many of the measured values were read from abstracts or from others' tables. Another 8 measured centres have no finished calculation.", "known_error": "In tests in HSE06 on a few centres, the largest coupling of the atom with the most spin changed by up to 7% in a cell twice as large (5 centres, in SiC, AlN, Si₃N₄ and HfO₂), by up to 3% with a higher cutoff and finer grids (9 centres), and by under 1% when relaxed further (10). In the first two of those tests, weaker couplings changed by up to 11% and 6%. All of those were at the Γ point. For five more centres in smaller cells of InGaZnO₄, In₂O₃ and ZnO, three of them at a mean-value point, the higher cutoff and finer grids changed none by over 4%. In narrower gaps the spin reaches further, and the errors are larger: for Se⁺ in Si, in PBEsol, 512 sites on a mesh changed the nearest Si's coupling by about 20%, and a weaker one by over a factor of two. Each PAW file was tested on a few small radicals or free ions, against all-electron X2C in PySCF in the same functional, with the coupling's operator by our own code. Each isotope below has VASP's error in a for the worst test with s-like spin, and for the worst with pure p or d spin, whose a comes from polarisation alone, where there was such a test. Those errors are percentages of the all-electron HSE06 value, and a positive one lies on the side away from zero. With p or d spin, much of r²SCAN's and PBEsol's difference from HSE06 in a is this error in the core's treatment, so b and the atoms' spins compare the functionals more fairly. The field gradients weren't tested in that way. Quadrupole couplings of B, Zn, Ga, Ge and In may be somewhat off. Searching 61 defects again, with three times the random moves, found a lower state at 7 of their 183 stable charges (4%).", "definitions": "Couplings are for H = S·A·I, with the state's whole spin S, and include the sign of the isotope's magnetic moment. The isotropic part a is the contact term. The axial part b is half of the dipolar principal value of largest size, so an axial tensor has a + 2b along its axis and a − b across it. At g = 2, 28.0 MHz splits a line by 1 mT. Vzz is the electric field gradient's principal value of largest size, and η is |Vxx − Vyy|/|Vzz|. In the methods other than HSE06, b and Vzz are from the principal values whose axes lie nearest to HSE06's. An atom's spin is the net spin, in electrons, of all the space that is nearer to it than to any other atom, so a vacancy's is shared among its neighbours. The parts by angular momentum are those within its PAW sphere, which misses much of a diffuse orbital and can take in some of a neighbour's. Places are in Å from the defect's middle. They and the axes are in the Cartesian frame of the primitive cell below. A small v is a vacancy.", "structure_in_HSE06": {"in_words": "One La lies on a 7-fold site of Hf, with 8 O at 2.22 to 3.26 Å. A 3-fold site of O is empty, 1.80 Å from the La.", "atoms_as_element_x_y_z_spin": ["La 0.76 0.44 0.18 0.00", "O -2.77 -0.89 -0.96 0.00", "O -0.27 2.30 0.83 0.00", "O 1.78 -0.97 1.63 0.00", "Hf -2.07 -2.14 0.63 0.00", "O -1.02 -1.01 2.06 0.00", "O 0.12 1.11 -2.04 0.24", "Hf -1.70 0.37 -2.25 -0.02", "O -0.29 -1.21 -2.42 0.72", "O 2.18 -1.04 -1.12 0.00", "O 2.10 1.71 1.80 0.00", "O 2.50 1.77 -0.96 0.00", "O -0.20 -2.92 0.72 0.00", "O -2.52 1.76 -0.90 0.00"]}, "spin_on_all_atoms_by_element": {"HSE06": {"Hf": -0.04, "La": 0.0, "O": 1.04}, "DD-PBE0": {"Hf": -0.04, "La": 0.0, "O": 1.04}, "r²SCAN": {"Hf": -0.04, "La": 0.0, "O": 1.04}, "PBEsol": {"Hf": -0.04, "La": 0.0, "O": 1.04}}, "isotopes": {"¹³⁹La": {"I": "7/2", "γ/2π_MHz/T": 6.061, "Q_barn": 0.2, "natural_abundance_percent": 99.91, "tests_on_radicals": {"with pure d spin": "none", "with s-like spin": {"all_electron_a_in_HSE06_MHz": 2920, "VASP's_error_percent": {"HSE06": -8, "r²SCAN": -11, "PBEsol": -17}}, "VASP's_error_in_b_in_HSE06_percent": -2}}, "¹⁷O": {"I": "5/2", "γ/2π_MHz/T": -5.774, "Q_barn": -0.0256, "natural_abundance_percent": 0.038, "tests_on_radicals": {"with s-like spin": {"all_electron_a_in_HSE06_MHz": -275, "VASP's_error_percent": {"HSE06": 3, "r²SCAN": 15, "PBEsol": 6}}, "with pure p spin": {"all_electron_a_in_HSE06_MHz": -58.8, "VASP's_error_percent": {"HSE06": 5, "r²SCAN": 69, "PBEsol": 19}}, "VASP's_error_in_b_in_HSE06_percent": 2}}, "¹⁷⁷Hf": {"I": "7/2", "γ/2π_MHz/T": 1.728, "Q_barn": 3.37, "natural_abundance_percent": 18.6, "tests_on_radicals": {"with pure d spin": "none", "with s-like spin": {"all_electron_a_in_HSE06_MHz": 511, "VASP's_error_percent": {"HSE06": 10, "r²SCAN": 10, "PBEsol": 12}}, "VASP's_error_in_b_in_HSE06_percent": -7}}}, "about_the_shells": "No symmetry was imposed on the runs. The approximate point group has those of the crystal's operations that keep the nearby atoms within 0.07 Å (0.2 Å in a flexible network, if its bonds match), and the main spins and their couplings within 15%, in HSE06 or on a mesh if one was run. Spins and tensors are averaged over it, since the supercell and its k-point often have less symmetry than the defect. Where they split like nuclei by more than that, the group found is too low. A shell is the nuclei of one element that lie about as far from the defect's middle and whose principal values match within about 5% of the largest, by symmetry or by chance. Its values are their mean, and its place, neighbours and axis are those of one of them. Only the defect's own atoms, those with the most spin and the most strongly coupled are given, and none that lies nearly as close to the defect's image in the next cell. The values are for one frozen structure, whose spin can be gathered on fewer atoms than ESR finds. A real centre that hops or tunnels between like distortions shows their average, and one on another of the host's sites may differ.", "approximate_point_group": "C1", "shells": [{"nucleus": "¹³⁹La", "count": 1, "role": "the defect's own", "place_Å": "0.76 0.44 0.18", "from_the_nearest_atom_with_the_most_spin_Å": 3.26, "neighbours": "8 O at 2.22 to 3.26 Å", "spin_on_each_atom": {"HSE06": -0.004, "DD-PBE0": -0.004, "r²SCAN": -0.004, "PBEsol": -0.003}, "spin_in_its_sphere_in_HSE06": {"d": -0.002, "f": -0.001}, "isotropic_a_MHz": {"HSE06": -8.07, "DD-PBE0": -7.93, "r²SCAN": -8.52, "PBEsol": -7.46}, "axial_b_MHz": {"HSE06": 0.79, "DD-PBE0": 0.84, "r²SCAN": 1.24, "PBEsol": 2.02}, "principal_values_in_HSE06_MHz": [-9.51, -8.22, -6.49]}, {"nucleus": "¹⁷O", "count": 1, "role": "the one with the most spin in HSE06", "place_Å": "-0.29 -1.21 -2.42", "neighbours": "3 Hf at 2.13 to 2.59 Å and 1 O at 2.39 Å", "spin_on_each_atom": {"HSE06": 0.717, "DD-PBE0": 0.699, "r²SCAN": 0.63, "PBEsol": 0.504}, "spin_in_its_sphere_in_HSE06": {"s": 0.011, "p": 0.594}, "isotropic_a_MHz": {"HSE06": -50.2, "DD-PBE0": -46.5, "r²SCAN": -83.4, "PBEsol": -24.8}, "core's_part_of_a_in_HSE06_MHz": 95.1, "axial_b_MHz": {"HSE06": -110, "DD-PBE0": -108, "r²SCAN": -97.7, "PBEsol": -75.7}, "principal_values_in_HSE06_MHz": [-270, 61.3, 58.5], "axis_of_b_in_HSE06": "0.53 0.85 -0.08", "quadrupole_coupling_eQVzz/h_MHz": {"HSE06": -11.3, "DD-PBE0": -11.0, "r²SCAN": -9.48, "PBEsol": -6.6}, "η_in_HSE06": 0.12}, {"nucleus": "¹⁷O", "count": 1, "place_Å": "0.12 1.11 -2.04", "from_the_nearest_atom_with_the_most_spin_Å": 2.39, "neighbours": "2 Hf at 1.98 to 2.17 Å and 1 La at 2.40 Å", "spin_on_each_atom": {"HSE06": 0.236, "DD-PBE0": 0.245, "r²SCAN": 0.254, "PBEsol": 0.249}, "spin_in_its_sphere_in_HSE06": {"s": 0.007, "p": 0.206}, "isotropic_a_MHz": {"HSE06": -40.3, "DD-PBE0": -38.7, "r²SCAN": -49.5, "PBEsol": -25.4}, "core's_part_of_a_in_HSE06_MHz": 33.3, "axial_b_MHz": {"HSE06": -38.9, "DD-PBE0": -40.1, "r²SCAN": -40.9, "PBEsol": -38.0}, "principal_values_in_HSE06_MHz": [-118, -1.71, -1.02], "axis_of_b_in_HSE06": "-0.19 0.93 0.31", "quadrupole_coupling_eQVzz/h_MHz": {"HSE06": -4.04, "DD-PBE0": -4.18, "r²SCAN": -4.2, "PBEsol": -3.87}, "η_in_HSE06": 0.67}, {"nucleus": "¹⁷⁷Hf", "count": 1, "place_Å": "-1.70 0.37 -2.25", "from_the_nearest_atom_with_the_most_spin_Å": 2.13, "neighbours": "6 O at 1.98 to 2.13 Å", "spin_on_each_atom": {"HSE06": -0.023, "DD-PBE0": -0.022, "r²SCAN": -0.021, "PBEsol": -0.015}, "spin_in_its_sphere_in_HSE06": {"s": -0.001, "p": -0.001, "d": -0.023}, "isotropic_a_MHz": {"HSE06": -23.8, "DD-PBE0": -23.3, "r²SCAN": -22.7, "PBEsol": -16.9}, "axial_b_MHz": {"HSE06": -0.41, "DD-PBE0": -0.38, "r²SCAN": -0.27, "PBEsol": 0.01}, "principal_values_in_HSE06_MHz": [-24.7, -23.6, -23.2], "axis_of_b_in_HSE06": "-0.37 0.92 0.12"}, {"nucleus": "¹⁷O", "count": 1, "place_Å": "0.21 -3.86 -1.80", "from_the_nearest_atom_with_the_most_spin_Å": 2.77, "neighbours": "3 Hf at 2.04 to 2.14 Å", "spin_on_each_atom": {"HSE06": 0.037, "DD-PBE0": 0.039, "r²SCAN": 0.053, "PBEsol": 0.065}, "spin_in_its_sphere_in_HSE06": {"s": 0.001, "p": 0.034}, "isotropic_a_MHz": {"HSE06": -6.35, "DD-PBE0": -6.12, "r²SCAN": -9.16, "PBEsol": -4.4}, "core's_part_of_a_in_HSE06_MHz": 5.48, "axial_b_MHz": {"HSE06": -6.63, "DD-PBE0": -6.93, "r²SCAN": -8.98, "PBEsol": -10.1}, "principal_values_in_HSE06_MHz": [-19.6, 0.4, 0.16], "axis_of_b_in_HSE06": "-0.44 0.90 0.02", "quadrupole_coupling_eQVzz/h_MHz": {"HSE06": -0.9, "DD-PBE0": -0.89, "r²SCAN": -0.93, "PBEsol": -0.95}, "η_in_HSE06": 0.82}, {"nucleus": "¹⁷⁷Hf", "count": 1, "place_Å": "1.51 -2.45 -2.49", "from_the_nearest_atom_with_the_most_spin_Å": 2.19, "neighbours": "7 O at 2.04 to 2.21 Å", "spin_on_each_atom": {"HSE06": -0.01, "DD-PBE0": -0.01, "r²SCAN": -0.011, "PBEsol": -0.009}, "spin_in_its_sphere_in_HSE06": {"p": -0.001, "d": -0.01}, "isotropic_a_MHz": {"HSE06": -14.3, "DD-PBE0": -13.8, "r²SCAN": -14.1, "PBEsol": -10.8}, "axial_b_MHz": {"HSE06": -0.72, "DD-PBE0": -0.69, "r²SCAN": -0.68, "PBEsol": -0.47}, "principal_values_in_HSE06_MHz": [-15.7, -13.8, -13.3], "axis_of_b_in_HSE06": "0.79 -0.59 -0.16"}, {"nucleus": "¹⁷⁷Hf", "count": 1, "place_Å": "1.41 2.79 -2.55", "from_the_nearest_atom_with_the_most_spin_Å": 4.34, "neighbours": "7 O at 2.06 to 2.18 Å", "spin_on_each_atom": {"HSE06": 0.001, "DD-PBE0": 0.001, "r²SCAN": 0.0, "PBEsol": 0.0}, "isotropic_a_MHz": {"HSE06": 4.89, "DD-PBE0": 5.02, "r²SCAN": 3.9, "PBEsol": 3.69}, "axial_b_MHz": {"HSE06": 1.22, "DD-PBE0": 1.25, "r²SCAN": 1.18, "PBEsol": 1.09}, "principal_values_in_HSE06_MHz": [7.33, 3.82, 3.52], "axis_of_b_in_HSE06": "0.65 0.61 -0.45"}, {"nucleus": "¹⁷⁷Hf", "count": 1, "place_Å": "-1.10 -2.01 -4.75", "from_the_nearest_atom_with_the_most_spin_Å": 2.59, "neighbours": "7 O at 2.03 to 2.59 Å", "spin_on_each_atom": {"HSE06": -0.003, "DD-PBE0": -0.003, "r²SCAN": -0.003, "PBEsol": -0.003}, "spin_in_its_sphere_in_HSE06": {"d": -0.003}, "isotropic_a_MHz": {"HSE06": -4.24, "DD-PBE0": -4.17, "r²SCAN": -4.26, "PBEsol": -3.91}, "axial_b_MHz": {"HSE06": 0.17, "DD-PBE0": 0.18, "r²SCAN": 0.15, "PBEsol": 0.16}, "principal_values_in_HSE06_MHz": [-4.48, -4.34, -3.89], "axis_of_b_in_HSE06": "0.57 0.49 0.67"}], "agreement_between_methods": {"about": "Each is against HSE06. The overlap is 1 − Σ|s − s′|/Σ(|s| + |s′|) over all atoms, and is 1 where their spins are the same. The counts and the mean are over the shells above that have a principal value of 5 MHz or more in HSE06, and the mean is of the changes' sizes, in the principal value whose axis lies nearest to that of HSE06's largest. DD-PBE0 has nearly HSE06's share of exact exchange in this host, so their agreement is little test.", "DD-PBE0": {"overlap_of_the_atoms'_spins": 0.98, "shells_with_the_same_sign_of_a": "7 of 7", "same_strongest_shell": true, "mean_change_in_the_largest_principal_value_percent": 2}, "r²SCAN": {"overlap_of_the_atoms'_spins": 0.92, "shells_with_the_same_sign_of_a": "7 of 7", "same_strongest_shell": true, "mean_change_in_the_largest_principal_value_percent": 12}, "PBEsol": {"overlap_of_the_atoms'_spins": 0.8, "shells_with_the_same_sign_of_a": "7 of 7", "same_strongest_shell": true, "mean_change_in_the_largest_principal_value_percent": 22}}, "host_crystal": {"space_group": "P2_1/c", "primitive_cell_Å": ["5.1136 0.0000 -0.0068", "0.0000 5.1816 0.0000", "-0.8647 0.0000 5.2237"], "supercell_matrix": [[-1, 2, -1], [1, 2, 1], [2, -1, -1]], "nearest_image_Å": 12.4}, "run_times": ["a rough start in PBEsol or PBEsol+U, an HSE06 relaxation, and the couplings in HSE06 and then in the three other methods, in VASP (143 atoms): 22,568 s on 16 vCPUs (AMD EPYC)."]}